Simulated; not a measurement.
{"formula": "SiOF2", "space_group": "P2_1", "property": "band gap", "method": {"name": "HSE06, without phonons or spin–orbit coupling, but for the values that name the coupling", "program": "dft"}, "notes": ["HSE06's band edges were sought on its k-mesh, at points where the ground state's bands lie at or near their edges, and where its own levels pointed to a narrower gap. So a place that symmetry doesn't fix is usually taken from those bands, and is only rough.", "Coordinates of k are in the reciprocal axes of the conventional cell."], "values": {"band_gap_eV": 8.86, "gap_type": "indirect", "valence_top_at": "near k = (0.5, 0.33, 0)", "conduction_bottom_at": "Γ", "least_direct_gap_eV": 8.97, "least_direct_gap_at": "Γ", "band_gap_with_spin_orbit_eV": 8.85}, "structure": {"cell": {"a": 4.903, "b": 8.21, "c": 5.259, "beta": 90.58}, "sites": [["Si", "2a", 0.0199, 0, 0.3174], ["Si", "2a", 0.3159, 0.7466, -0.0069], ["O", "2a", 0.1479, 0.8335, 0.2146], ["O", "2a", 0.1728, 0.5828, 0.8951], ["F", "2a", 0.1541, 0.4654, 0.4404], ["F", "2a", 0.2551, 0.1208, 0.3946], ["F", "2a", 0.3916, 0.2054, 0.9015], ["F", "2a", 0.3491, 0.8681, 0.7645]], "relaxed_in": "r²SCAN+rVV10", "starting_structure": "a calculated one from the Open Quantum Materials Database"}, "ground_state": {"method": "r²SCAN+rVV10", "program": "dft", "energy_above_hull_meV_per_atom": 20, "band_gap_eV": 7.51, "magnetic_order": "none"}, "notes_on_the_results": {"notes": ["The gap with spin–orbit coupling is HSE06's, less the 0.01 eV that the coupling takes from the gap in r²SCAN on this structure.", "The remaining notes are on the crystal's structure and ground state.", "The crystal lies 20 meV per atom above another structure of this formula, one from our own calculations in space group P2_12_12_1."], "on_the_method": {"known_error": "In our tests on 19 crystals other than halides to which it gave over 6 eV, HSE06 missed the measured gap, mostly an edge of absorption, by 0.65 eV on average, and was usually too narrow."}}, "run_times": {"this_property": ["HSE06 single point with band energies (16 atoms, 24 k-points, bands at 5 k-points): 33 s on 16 vCPUs (Intel Xeon).", "r²SCAN single point (16 atoms, 48 k-points): 15 s on 4 vCPUs (Intel Xeon).", "r²SCAN single point (16 atoms, 180 k-points): 18 s on 16 vCPUs (Intel Xeon).", "r²SCAN single point with band energies (16 atoms, 48 k-points, bands at 109 k-points): 31 s on 16 vCPUs (Intel Xeon).", "r²SCAN single point with band energies (16 atoms, 48 k-points, bands at 20 k-points): 20 s on 4 vCPUs (Intel Xeon).", "r²SCAN+SOC single point with band energies (16 atoms, 48 k-points, with a search for the band edges over many further k-points): 19 s on 16 vCPUs (AMD EPYC).", "Together these used 29 vCPU-minutes.", "Of these, the runs added for a study of the band edges with spin–orbit coupling (methods run: r²SCAN, r²SCAN+SOC) used 20 vCPU-minutes.", "A calculation may also rest on runs that weren't added for it."]}}